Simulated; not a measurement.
{"formula": "Sc4Rh3Al", "space_group": "P4/mmm", "property": "relaxed structure and formation energy", "method": {"name": "r²SCAN", "program": "dft", "known_error": "On alloys and other crystals with few anions or none in our tests, it missed measured formation enthalpies by 0.05 eV per atom and volumes by 1.5% on average. Its competing phases and elements may have used any of our builds. Put on one zero, their energies agreed within 0.13 meV per atom in nine of ten, but about one magnetic run in fifty ended in another state."}, "notes": ["A learned potential took the relaxation's first steps, and DFT finished it. No distortion of lower symmetry was looked for, except any that an order of spins or orbitals brings, so the crystal may be unstable against one.", "The hull is built from a list of measured and predicted phases of these elements, in the same method. Most of those were relaxed by a learned potential and then loosely by DFT, which in a few left the potential's cell as it was.", "In our tests the cohesive energies of 22 transition metals missed by 0.4 eV per atom on average, and a compound carries its elements' errors in proportion.", "The states at the Fermi level are averaged over about 0.1 eV.", "A label such as Rh1 counts that element's sites, in the structure's order.", "The formation energy is relative to hcp Sc (ferromagnetic in r²SCAN, unlike the real metal; the moments lower that metal by about 40 meV per Sc atom), fcc Rh and fcc Al.", "Our list of phases has no other structure of this formula, so none was compared."], "values": {"formation_energy_eV_per_atom": -0.876, "energy_above_hull_meV_per_atom": 58, "cohesive_energy_eV_per_atom": 5.38, "band_gap_eV": 0.0, "states_at_fermi_level_per_eV_per_atom": 0.48, "unenhanced_sommerfeld_coefficient_mJ_per_K2_per_mol_of_atoms": 1.14, "density_g_per_cm3": 6.2, "volume_Å3_per_atom": 17.26, "magnetic_order": "none", "dimensions_of_bonding": 3, "is_polar": false, "nearest_neighbours_Å": {"Sc–Rh": 2.79, "Sc–Al": 2.86}, "neighbours": {"Sc": "6 Rh (4 at 2.79 and 2 at 2.86 Å), 2 Al at 2.86 Å and 6 Sc (1 at 3.19, 4 at 3.23 and 1 at 3.43 Å)", "Rh1": "8 Sc at 2.79 Å and 6 Rh (4 at 3.23 and 2 at 3.31 Å)", "Rh2": "8 Sc at 2.86 Å, 4 Al at 3.23 Å and 2 Rh at 3.31 Å", "Rh3": "8 Sc at 2.79 Å, 4 Rh at 3.23 Å and 2 Al at 3.31 Å", "Al": "8 Sc at 2.86 Å and 6 Rh (4 at 3.23 and 2 at 3.31 Å)"}, "lowest_mixture_of_other_formulas": [{"formula": "ScRh", "space_group": "Pm-3m", "share_of_atoms": 0.55, "formation_energy_eV_per_atom": -1.075, "structure_is_from": "the Materials Project"}, {"formula": "Sc4RhAl", "space_group": "F-43m", "share_of_atoms": 0.225, "formation_energy_eV_per_atom": -0.567, "structure_is_from": "Alexandria"}, {"formula": "Sc6Rh5Al7", "space_group": "P6_3/mcm", "share_of_atoms": 0.225, "formation_energy_eV_per_atom": -0.96, "structure_is_by_analogy": true}], "energy_above_that_mixture_meV_per_atom": 58}, "structure": {"cell": {"a": 4.567, "c": 6.622}, "sites": [["Sc", "4i", 0, 0.5, 0.2409], ["Rh", "1a", 0, 0, 0], ["Rh", "1b", 0, 0, 0.5], ["Rh", "1c", 0.5, 0.5, 0], ["Al", "1d", 0.5, 0.5, 0.5]], "relaxed_in": "r²SCAN", "before_relaxation": {"source": "a calculated one from the Alexandria database", "space_group": "P4/mmm", "cell": {"a": 4.549, "c": 6.773}, "sites": [["Sc", "4i", 0, 0.5, 0.2404], ["Rh", "1a", 0, 0, 0], ["Rh", "1b", 0, 0, 0.5], ["Rh", "1c", 0.5, 0.5, 0], ["Al", "1d", 0.5, 0.5, 0.5]]}}, "notes_on_the_results": {"notes": ["No lower state came from starting with parallel or opposed spins. The first, coarse run had moments, which died in the relaxation."]}, "run_times": {"relaxation_and_ground_state": ["The learned potential PET-MAD, first guess at the structure, which DFT may not use (8 atoms): 14 s on 4 vCPUs (AMD EPYC).", "r²SCAN single point, 9 runs (8 atoms): from 10 s (256 k-points, light settings) to 18 s (256 k-points, spin-polarised, light settings) on 4 vCPUs (AMD EPYC), summing to 2.3 min.", "r²SCAN single point, 2 runs (16 atoms, 128 k-points, spin-polarised, light settings): 13 to 16 s each on 16 vCPUs (AMD EPYC).", "r²SCAN relaxation, 2 runs (8 atoms, 256 k-points, spin-polarised, 6 steps): 16 to 19 s each on 16 vCPUs (AMD EPYC).", "r²SCAN single point with band energies (8 atoms, 288 k-points, bands at 157 k-points): 19 s on 4 vCPUs (AMD EPYC).", "Together these used 29 vCPU-minutes."]}}